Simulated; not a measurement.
{"formula": "VMnIr2", "space_group": "Pmm2", "property": "Bader charges", "method": {"name": "r²SCAN, with Bader's analysis of the density", "program": "our DFT code", "known_error": "In our tests on over 100 crystals, our DFT code's and VASP's mean charges of an element differed by 0.01 e in the median, and by about 0.3 e at most, in perchlorates, where our DFT code's match a calculation with all the electrons."}, "notes": ["A Bader charge is not an oxidation state: in a salt it's usually smaller, and in an alloy it also counts how the atoms share the space.", "Our own script averages the atoms' charges, and gives any maximum of the density on a bond between two like atoms of a non-metal or metalloid to those atoms.", "Electrons between the atoms, as in an electride, count as an atom's unless the density has a maximum there.", "The values leave out spin–orbit coupling.", "The remaining notes are on the crystal's structure and ground state.", "r²SCAN can give a metal moments that are too large, or that the real one lacks, and can choose the wrong order."], "structure": {"cell": {"a": 2.737, "b": 4.335, "c": 4.58}, "sites": [["V", "1a", 0, 0, 0], ["Mn", "1b", 0, 0.5, 0.3617], ["Ir", "1c", 0.5, 0, 0.4839], ["Ir", "1d", 0.5, 0.5, 0.8602]], "relaxed_in": "r²SCAN", "starting_structure": "a calculated one from the Open Quantum Materials Database"}, "values": {"mean_charges_e": {"V": 1.23, "Mn": 0.81, "Ir": -1.02}, "mean_basin_volumes_Å3": {"V": 9.0, "Mn": 9.6, "Ir": 17.9}}, "ground_state": {"method": "r²SCAN", "program": "our DFT code", "energy_above_hull_meV_per_atom": 70, "magnetic_order": "antiferromagnetic"}, "run_times": {"this_property": ["Our DFT code, r²SCAN single point with Bader charges (8 atoms, 2,048 k-points, spin-polarised): 71 s on 16 vCPUs (Intel Xeon)."]}}